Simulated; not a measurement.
{"formula": "SrCoAl4", "space_group": "Pmma", "property": "orbital make-up of the electronic states", "method": {"name": "r²SCAN, with Löwdin's projections of the states", "program": "our DFT code", "known_error": "In our tests on 61 crystals, our DFT code and VASP agreed within 0.05 eV on a centre and 1 point on a share nine times in ten, but another choice of orbitals often changes a share by 10 to 60% of itself, and typically moves a centre by 0.1 eV, or by 0.3 for an early metal's d and 0.7 for a metal's p."}, "notes": ["Our DFT code projects the states on free atoms' orbitals, made orthogonal by Löwdin's method, and our own script averages over energy, so counts and shares are approximate.", "A shell's centre is the mean energy of the middle 80% of its filled states, over all its element's atoms, and its marks are the means around their 10% and 90% points. Its count includes its share of the bonds, so a formally empty shell has one too.", "Energies are from the Fermi level, and states are counted down to −12 eV, or −17 for Al 3p. A shell may have gaps between its marks, so its centre is a mean and needn't be a level. Weight in a distant band can pull a mark far out, and the centre too.", "Densities of states are of both spins, and are converged to about 5%, except beside narrow peaks and in dips. Those at the Fermi level are averaged over about 0.1 eV, so beside a steep edge they take in its tail.", "The rest of the states lies in shells that aren't named, such as most elements' outer s, or in no orbital, as between the atoms. Most metals' empty p shells aren't projected on, so their neighbours' counts and shares take in part of that weight.", "The empty d shell of Sr is projected on for the shares, and not for the counts.", "The d shell of Sr is wide enough to take in part of the neighbours' states, so its weight at the Fermi level can be too high.", "The remaining notes are on the crystal's structure and ground state.", "r²SCAN puts the magnetic metals Cr, Fe and Co too low in energy beside many of their compounds, so one that has been made can seem unstable, most of all where that element is among its competing phases."], "structure": {"cell": {"a": 7.782, "b": 3.972, "c": 7.32}, "sites": [["Sr", "2e", 0.25, 0, 0.4014], ["Co", "2e", 0.25, 0, 0.8343], ["Al", "2a", 0, 0, 0], ["Al", "2f", 0.25, 0.5, 0.0507], ["Al", "4j", 0.0746, 0.5, 0.7332]], "relaxed_in": "r²SCAN", "starting_structure": "a calculated one, made by putting other elements into a structure from the Materials Project or the Crystallography Open Database and relaxing it with the learned potential PET-OMat"}, "values": {"filled_shells": {"Co 3d": {"electrons_per_atom": 8.1, "centre_eV": -1.63, "lower_mark_eV": -3.1, "upper_mark_eV": -0.6}, "Al 3p": {"electrons_per_atom": 2.3, "centre_eV": -3.01, "lower_mark_eV": -7.2, "upper_mark_eV": -0.5}}, "states_at_the_fermi_level_per_eV_per_atom": 0.36, "mean_states_per_eV_per_atom_in_ranges_from_the_fermi_level": {"−1.5 to 0 eV": 0.75, "−0.3 to 0 eV": 0.48, "0 to 0.3 eV": 0.24, "0 to 1.5 eV": 0.28}, "shares_at_the_fermi_level_percent": {"Al 3p": 50, "Co 3d": 29, "Sr 4d": 14, "the rest": 8}, "states_at_the_fermi_level_per_eV_per_atom_of_its_element": {"Sr 4d": 0.29, "Co 3d": 0.61, "Al 3p": 0.26}}, "ground_state": {"method": "r²SCAN", "program": "our DFT code", "energy_above_hull_meV_per_atom": 26, "magnetic_order": "none"}, "notes_on_the_results": {"notes": ["Within 1.5 eV of the Fermi level the density of states, per eV and atom and averaged over about 0.1 eV, is highest (0.99) at −0.80 eV. It stays above half of that from −2.73 to −0.18 eV, which reaches beyond those 1.5 eV. Within 1.5 eV of the Fermi level it is lowest (0.12) at +0.55 eV."]}, "run_times": {"this_property": ["Our DFT code, r²SCAN single point with density of states, 2 runs (12 atoms, 225 k-points, 1,377-point k-mesh for the density of states): 19 to 24 s each on 16 vCPUs (AMD EPYC).", "Of these, the runs added for the analysis of the shells (methods run: r²SCAN) used 5.1 vCPU-minutes.", "Of these, the runs added for the analysis of the Fermi level (methods run: r²SCAN) used 6.4 vCPU-minutes.", "A calculation may also rest on runs that weren't added for it."]}}